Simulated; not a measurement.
{"formula": "AgCu2TaS4", "space_group": "I-42m", "property": "band gap under pressure", "method": {"name": "r²SCAN, from cells of slightly less and more volume with the shape and atoms relaxed, at 0 K", "program": "dft", "known_error": "In our tests of r²SCAN on nine mostly stiff crystals without moments, the gap's dE/d ln V was on average 1.0 eV from the measured one and its dE/dP 7 meV per GPa, though a soft crystal's error per GPa can be many times that."}, "notes": ["The slopes leave out spin–orbit coupling, which can change them.", "The remaining notes are on the crystal's structure and ground state.", "r²SCAN puts Cu's and Ag's filled d levels too high, so such a compound's gap is typically 0.6 to 1.1 eV too narrow, and can close."], "caution": "Some of these results are doubtful; see the notes after them.", "values": {"gap_slope_with_pressure_meV_per_GPa": -10.1, "gap_slope_with_log_volume_eV": 0.76, "least_direct_gap_slope_with_log_volume_eV": 0.07, "hydrostatic_bulk_modulus_GPa": 75.5}, "structure": {"cell": {"a": 5.538, "c": 10.499}, "sites": [["Ag", "2a", 0, 0, 0], ["Cu", "4d", 0, 0.5, 0.25], ["Ta", "2b", 0, 0, 0.5], ["S", "8i", 0.2318, 0.2318, 0.3657]], "relaxed_in": "r²SCAN", "starting_structure": "a calculated one from the Alexandria database"}, "ground_state": {"method": "r²SCAN", "program": "dft", "energy_above_hull_meV_per_atom": 48, "band_gap_eV": 0.77, "band_gap_with_spin_orbit_eV": 0.76, "magnetic_order": "none"}, "notes_on_the_results": {"notes": ["With 2% less and more volume (steps of 0.02 in ln V), and the shape and atoms relaxed, the pressure changes by +1.59 and −1.43 GPa, which is a bulk modulus of 75.5 GPa. Each 1% of volume changes a by 0.35% and c by 0.31%.", "The r²SCAN gap changes by −15 meV when squeezed and by +15 meV when stretched, so dE/d ln V is 0.76 eV and dE/dP is −10.1 meV per GPa.", "The least direct gap changes by −1 meV when squeezed and by +2 meV when stretched, so its dE/d ln V is 0.07 eV and its dE/dP is −0.9 meV per GPa.", "A slope of under 1 eV in the volume is within the method's error, so even its sign is unsure."]}, "run_times": {"this_property": ["r²SCAN relaxation in a fixed cell, 5 runs (8 atoms, 245 k-points): from 15 s (1 step) to 26 s (3 steps) on 4 vCPUs (Intel Xeon), summing to 1.7 min.", "r²SCAN single point with band energies, 3 runs (8 atoms, 147 k-points, bands at 42 k-points): 15 to 16 s each on 4 vCPUs (Intel Xeon), summing to 47 s.", "Together these used 9.8 vCPU-minutes."]}}